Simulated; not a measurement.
{"formula": "Nb5Ge3", "space_group": "I4/mcm", "property": "surface energy and work function", "of": {"face": "(1 0 1)", "termination": "half a plane of Nb, with Ge at 0.78 Å beneath it as cut"}, "method": {"name": "r²SCAN on a slab", "program": "dft", "known_error": "In our r²SCAN tests, work functions were 0.2 eV too low on average and up to 0.7 (37 faces of 16 crystals), and five elements' mean surface energies within 21% of measurement; compounds' are untested."}, "notes": ["The surface stress is rough: in our test on one face of a metal, it went from 0.8 to 1.9 N/m with the mesh and the thickness.", "The cut leaves half of one plane on each side, and a face that ends in a whole plane can have very different values.", "The cut breaks 30.4 Nb–Nb (2.87 to 3.54 Å), 26.1 Nb–Ge (2.60 to 3.01 Å) and 2.2 Ge–Ge (2.54 Å) bonds per nm², for the two new faces together.", "The slab is bare and stoichiometric. A learned potential (PET-OMat) chose its cut and starting positions, from which r²SCAN relaxed it. A reconstruction may have been missed, and no other thickness was tried."], "structure": {"cell": {"a": 6.685, "c": 12.029}, "sites": [["Nb", "4c", 0, 0, 0], ["Nb", "16l", 0.1633, 0.6633, 0.1521], ["Ge", "4a", 0, 0, 0.25], ["Ge", "8h", 0.3656, 0.8656, 0]], "relaxed_in": "r²SCAN", "starting_structure": "a calculated one from the Materials Project", "slab": {"atoms": 64, "thickness_A": 11.7, "surface_cell": {"a": 7.65, "b": 12.16, "gamma": 98.6}}}, "values": {"surface_energy_J_per_m2": 2.3, "work_function_eV": 4.03, "tensile_surface_stress_averaged_over_directions_N_per_m": 2.4, "outer_atoms_move_out_from_slab_middle_A": {"Nb": {"least": -0.49, "greatest": -0.19}}}, "ground_state": {"method": "r²SCAN", "program": "dft", "energy_above_hull_meV_per_atom": 0, "magnetic_order": "none"}, "notes_on_the_results": {"notes": ["Another cut of this face gives 2.31 J/m²."]}, "run_times": {"this_property": ["The learned potential PET-OMat, first guess at the structure, which DFT may not use (16 atoms): 17 s on 4 vCPUs (AMD EPYC).", "The learned potential PET-OMat, screening and relaxations of candidate slabs, 4 runs (at most 112 atoms): from 55 s (1 face) to 4.1 min (13 faces) on 16 vCPUs, summing to 7.6 min.", "r²SCAN relaxation in a fixed cell, 4 runs (cell with vacuum): from 34 s (32 atoms, 36 k-points, 5 steps) to 3.4 min (48 atoms, 20 k-points, 5 steps) on 16 vCPUs, summing to 8.3 min.", "r²SCAN single point, 8 runs: from 20 s (32 atoms, 81 k-points, cell with vacuum) to 3.5 min (64 atoms, 36 k-points, cell with vacuum) on 16 vCPUs (AMD EPYC), summing to 13 min.", "Together these used 7.8 vCPU-hours.", "These runs were for 4 cuts of its faces together."]}}